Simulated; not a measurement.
{"formula": "Ag2Cd3P10", "space_group": "R3m", "property": "point defect", "of": {"defect": "Ge on P's site", "site": ["P", "3a", 0, 0, 0.5343]}, "method": {"name": "HSE06 supercell at one k-point, with the atoms held where r²SCAN left them after a search in PBEsol, and corrected for its size", "program": "VASP 6.6.1, with our DFT code for the band gap and the permittivities, and pydefect 0.10.1 for the correction"}, "notes": ["Only the nearest neighbours are listed, so longer bonds may be left out.", "The remaining notes are on the crystal's structure and ground state.", "The gap in r²SCAN is typically 20 to 30% too narrow, by our tests."], "caution": "Some of these results are doubtful; see the notes after them.", "values": {"host_band_gap_eV": 1.53, "stable_charges": [0, -1], "further_charges_may_be_stable": true, "transition_levels": [{"charges": "0/-1", "above_valence_band_eV": 0.49, "below_conduction_band_eV": 1.03}]}, "structure": {"cell": {"a": 7.642, "c": 18.471}, "sites": [["Ag", "3a", 0, 0, 0], ["Ag", "3a", 0, 0, 0.4004], ["Cd", "9b", 0.1288, 0.8712, 0.8713], ["P", "3a", 0, 0, 0.5343], ["P", "9b", 0.1598, 0.8402, 0.7293], ["P", "9b", 0.1773, 0.8227, 0.2408], ["P", "9b", 0.1782, 0.8218, 0.3592]], "relaxed_in": "r²SCAN", "starting_structure": "a guess, made by putting other elements into another crystal's structure, and relaxing or resizing it with learned potentials"}, "ground_state": {"method": "r²SCAN", "program": "our DFT code", "energy_above_hull_meV_per_atom": 0, "magnetic_order": "none"}, "notes_on_the_results": {"notes": ["Charges from +1 to −1 were calculated, in a supercell of 60 atoms whose images lie 10.8 Å apart. There, at one mean-value k-point, away from Γ, VASP relaxed eleven defect structures with PBEsol, and then, with r²SCAN, the best at each charge that the defect held. A relaxation stops, often at its first step in the second functional, once it is predicted to gain under 4 meV more in the first or 8 meV in the second, and that gain is counted. One that runs out of steps may have up to 50 meV left. The size correction (after Kumagai and Oba) uses a static permittivity of 12.7 to 12.9 by axis. Of three sites it is on the one that is lowest at a charge of −1, by 0.02 and 0.12 eV in PBEsol. Its other charges were started only there, and on another site its levels may differ. Of the four sites that P has, only three were calculated.", "VASP then ran HSE06 on three of the defect's structures and on the perfect cell, with the atoms held. Those are the states that were stable in r²SCAN or might become so, and the hybrid hasn't tested any other charge. The valence-band top is the perfect cell's highest level, moved by r²SCAN's step from its k-point to the true top, and the gap of 1.5 eV is HSE06's by our DFT code.", "A charge of +1 isn't counted, since its last carriers may belong to the host, and stay near the defect only in so small a cell. But it may be a real state of the defect.", "As the Fermi level rises through the gap, the defect's charge seems to go from +1 to 0, then −1. (+1/0) isn't settled, and came out 0.08 eV above the valence-band top and 1.44 eV below the conduction-band bottom. (0/−1) lies 0.49 eV above the valence-band top and 1.03 eV below the conduction-band bottom.", "Counting from the valence-band top, the study from r²SCAN's energies, in the same gap, has (0/−1) at 0.56 eV.", "At a charge of −1, it has 3 P at 2.32 Å and 1 Ag at 2.50 Å, where P had 3 P at 2.19 Å and 1 Ag at 2.47 Å. At a charge of 0, with one unpaired electron and 49% of the atoms' spin on one Ge and one Ag, it has 3 P at 2.32 Å and 1 Ag at 2.58 Å, where P had 3 P at 2.19 Å and 1 Ag at 2.47 Å. At a charge of +1, it has 3 P at 2.30 Å and 1 Ag at 2.69 Å, where P had 3 P at 2.19 Å and 1 Ag at 2.47 Å."], "on_the_method": {"known_error": "Only two deep acceptors' levels were checked, which were 0.06 and 0.13 eV deeper than measured."}}, "run_times": {"this_property": ["Our DFT code, r²SCAN single point (15 atoms, 3×3×3 k-mesh): 4 s on 4 vCPUs (AMD EPYC).", "Our DFT code, HSE06 single point with band energies (15 atoms, 4×4×4 k-mesh, bands at 1 k-point): 99 s on 16 vCPUs (Intel Xeon).", "Our DFT code, r²SCAN single point with band energies (15 atoms, 4×4×4 k-mesh, bands at 4 k-points): 8 s on 4 vCPUs (AMD EPYC).", "Our DFT code, r²SCAN DFPT Γ-point phonons, permittivity and Born charges with their ground state (15 atoms, 4×4×4 k-mesh, further k-points of its own for the field's response): 64 s on 16 vCPUs (Intel Xeon).", "pydefect, finite-size charge corrections, 12 runs: 2 s each on 4 vCPUs, summing to 24 s.", "Its runs, timed or not, include those on the perfect crystal, and the semilocal search for the defect's structures."]}}